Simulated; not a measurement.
{"formula": "Rb2K3O3", "space_group": "Cm", "property": "relaxed structure and formation energy", "method": {"name": "r²SCAN+rVV10", "program": "dft", "known_error": "On compounds with a large volume per atom in our tests, it missed measured formation enthalpies by 0.06 eV per atom and volumes by 1.7% on average. Its competing phases and elements may have used any of our builds. Put on one zero, their energies agreed within 0.13 meV per atom in nine of ten, but about one magnetic run in fifty ended in another state."}, "notes": ["A learned potential took the relaxation's first steps, and DFT finished it. No distortion of lower symmetry was looked for, except any that an order of spins or orbitals brings, so the crystal may be unstable against one.", "The hull is built from a list of measured and predicted phases of these elements, in the same method. Most of those were relaxed by a learned potential and then loosely by DFT, which in a few left the potential's cell as it was.", "The states at the Fermi level are averaged over about 0.1 eV.", "A label such as Rb1 counts that element's sites, in the structure's order.", "The formation energy is relative to bcc Rb, bcc K and O₂ molecules.", "Our list of phases has no other structure of this formula, so none was compared.", "r²SCAN+rVV10 can give a metal moments that are too large, or that the real one lacks, and can choose the wrong order."], "caution": "Some of these results are doubtful; see the notes after them.", "values": {"formation_energy_eV_per_atom": -1.061, "energy_above_hull_meV_per_atom": 131, "cohesive_energy_eV_per_atom": 2.68, "band_gap_eV": 0.0, "states_at_fermi_level_per_eV_per_atom": 0.71, "unenhanced_sommerfeld_coefficient_mJ_per_K2_per_mol_of_atoms": 1.67, "density_g_per_cm3": 2.46, "volume_Å3_per_atom": 28.33, "magnetic_order": "ferromagnetic", "kind_of_order_is_decided_in_this_method": false, "net_moment_μB_per_formula_unit": 1.0, "dimensions_of_bonding": 3, "is_polar": true, "nearest_neighbours_Å": {"K–O": 2.55, "Rb–O": 2.59}, "neighbours": {"Rb1 and Rb4": "4 O at 2.68 to 2.98 Å [RbO₄, with angles of 96 to 147°]", "Rb2": "4 O (2 at 2.68, 1 at 2.75 and 1 at 2.87 Å) [RbO₄, with angles of 96, 100, 102 and 147°]", "Rb3": "3 O (1 at 2.59, 1 at 2.61 and 1 at 2.79 Å) [RbO₃, flat, with angles of 99, 101 and 160°]", "K1 and K5": "4 O at 2.72 to 2.77 Å [KO₄, with angles of 99 to 138°]", "K2, K3 and K4": "3 O at 2.55 to 2.67 Å [KO₃, flat, with angles of 102 to 152°]", "K6": "4 O (1 at 2.69, 2 at 2.71 and 1 at 2.73 Å) [KO₄, with angles of 100, 101, 102 and 143°]", "O1": "4 K (1 at 2.55, 1 at 2.57 and 2 at 2.76 Å) and 2 Rb at 2.75 and 2.77 Å", "O2 and O6": "2 Rb at 2.59 to 2.87 Å and 4 K at 2.60 to 2.77 Å", "O3 and O4": "3 K at 2.58 to 2.74 Å and 3 Rb at 2.68 to 2.98 Å", "O5": "3 K (1 at 2.64, 1 at 2.73 and 1 at 2.76 Å) and 3 Rb (2 at 2.68 and 1 at 2.79 Å)"}, "shortest_distances_of_other_pairs_Å": {"K–K": 3.21, "Rb–K": 3.4, "Rb–Rb": 3.6}, "lowest_mixture_of_other_formulas": [{"formula": "K2O", "space_group": "Fm-3m", "share_of_atoms": 0.375, "formation_energy_eV_per_atom": -1.214, "structure_is_from": "the Materials Project"}, {"formula": "RbKO", "space_group": "Pnma", "share_of_atoms": 0.375, "formation_energy_eV_per_atom": -1.174, "structure_is_by_analogy": true}, {"formula": "Rb2O2", "space_group": "Immm", "share_of_atoms": 0.25, "formation_energy_eV_per_atom": -1.185, "structure_is_from": "the Materials Project"}], "energy_above_that_mixture_meV_per_atom": 131}, "structure": {"cell": {"a": 13.381, "b": 5.149, "c": 13.158, "beta": 90.94}, "sites": [["Rb", "2a", 0, 0, 0], ["Rb", "2a", -0.0015, 0, 0.6546], ["Rb", "2a", 0.344, 0, 0.4533], ["Rb", "2a", 0.6116, 0, 0.1561], ["K", "2a", 0.0709, 0, 0.3292], ["K", "2a", 0.2515, 0, 0.9662], ["K", "2a", 0.254, 0, 0.6936], ["K", "2a", 0.36, 0, 0.1859], ["K", "2a", 0.5419, 0, 0.8273], ["K", "2a", 0.5981, 0, 0.5073], ["O", "2a", 0.1162, 0, 0.8278], ["O", "2a", 0.1614, 0, 0.5159], ["O", "2a", 0.1698, 0, 0.1499], ["O", "2a", 0.444, 0, 0.0088], ["O", "2a", 0.4438, 0, 0.6408], ["O", "2a", 0.4952, 0, 0.3303]], "relaxed_in": "r²SCAN+rVV10", "before_relaxation": {"source": "a calculated one from the Alexandria database", "space_group": "Cm", "cell": {"a": 13.602, "b": 5.249, "c": 13.47, "beta": 90.57}, "sites": [["Rb", "2a", 0, 0, 0], ["Rb", "2a", 0.0006, 0, 0.6552], ["Rb", "2a", 0.346, 0, 0.4558], ["Rb", "2a", 0.6116, 0, 0.1565], ["K", "2a", 0.0704, 0, 0.3297], ["K", "2a", 0.2535, 0, 0.9644], ["K", "2a", 0.2549, 0, 0.6915], ["K", "2a", 0.3585, 0, 0.1863], ["K", "2a", 0.5411, 0, 0.8274], ["K", "2a", 0.599, 0, 0.5048], ["O", "2a", 0.1195, 0, 0.8281], ["O", "2a", 0.1623, 0, 0.5153], ["O", "2a", 0.1687, 0, 0.147], ["O", "2a", 0.4413, 0, 0.0094], ["O", "2a", 0.4434, 0, 0.6425], ["O", "2a", 0.4938, 0, 0.3291]]}}, "notes_on_the_results": {"notes": ["The magnetic order is undecided, since the lowest states are too close to rank with confidence.", "The crystal's carriers and moments are those of holes in its anions' p bands. A functional without exact exchange spreads such holes too far, and so can a hybrid on the same symmetric structure. A real crystal would probably trap them, on single anions or in bonds between two, and not be a magnetic metal."]}, "run_times": {"relaxation_and_ground_state": ["The learned potential PET-MAD, first guess at the structure, which DFT may not use (16 atoms): 9 s on 4 vCPUs (Intel Xeon).", "r²SCAN+rVV10 single point, 50 runs: from 13 s (16 atoms, 108 k-points, light settings) to 4.8 min (32 atoms, 96 k-points, spin-polarised) on 16 vCPUs (Intel Xeon), summing to 50 min.", "r²SCAN+rVV10 relaxation (16 atoms, 80 k-points, spin-polarised, 5 steps): 49 s on 16 vCPUs (Intel Xeon).", "r²SCAN+rVV10 single point (16 atoms, 108 k-points, spin-polarised, light settings): 2.0 min on 16 vCPUs (Intel Xeon).", "r²SCAN+rVV10 single point with band energies, 2 runs (16 atoms, 192 k-points, spin-polarised): 1.9 min (bands at 28 k-points) and 2.1 min (bands at 156 k-points) on 16 vCPUs (Intel Xeon).", "Together these used 15 vCPU-hours."]}}